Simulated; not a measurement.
{"property": "core-level binding energies and their shifts (XPS)", "surface": "bare Ir(111)", "species": "Si(OEt)4 (tetraethoxysilane), adsorbed whole. 2 of its O are each bonded to 1 Ir of the surface.", "structure_from": "r²SCAN+rVV10 in our DFT code relaxed it, after a search with a learned potential. It's the lowest structure found in which the adsorbate stays whole, and its reactions, which may lead lower, weren't searched for. In that functional it lies at -1.70 eV from the clean slab and the free adsorbate.", "series": ["Core levels after adsorption of the compounds SiX4 on bare Ir(111), changing the ligands", "Core levels after adsorption of Si(OEt)4 on the close-packed faces of bare metals, changing the metal"], "slab": "The slab was cut from the bulk crystal, with 4 atomic layers. The lowest 2 are held at the bulk's places. Here its cell has 64 Ir, Si, 8 C, 4 O and 20 H in all, on 1.02 nm², which makes 0.98 of the added species per nm².", "definition": "A binding energy is the energy that takes one electron out of that atom's core shell, with the other electrons relaxed and the nuclei held, as in the main line of an X-ray photoelectron spectrum (XPS). It counts from the Fermi level. For a shift from a gas, the clean face's work function is added. A shift is this line less the other, so that a positive one is a higher binding energy. Its initial-state part is the change in the depth of the shell's Kohn–Sham level without a hole, and its final-state part is the rest, which is negative where the hole is better screened. Satellites, multiplets and vibrations are left out.", "method": "Plane-wave PAW DFT in VASP 6.6.1, in r²SCAN, RPBE and PBEsol, all on that one structure, with a cutoff of 450 eV, real-space projectors, Gaussian smearing of 0.15 eV, a shifted 3×3 mesh, and the Coulomb kernel cut off across the vacuum. The PAW files are Ir, Si_GW, C, O and H. Each energy is the difference of two self-consistent total energies, with and without the hole (ΔSCF). The hole is spherical and has no spin, and the rest of the core is frozen. The runs have no spin. The electron goes to the Fermi level. Our own classical correction, for a charge and its mirror image with the calculated dipole, takes out the repulsion of the hole's periodic images. Charges are Bader's, from critic2, and count the hole's own. They're only a rough guide to a shift, since a hole makes its atom's basin swell, and the border between two atoms of one element moves easily. So a species' gain of Bader electrons overstates what the hole draws from the slab, most of all where its atom is bonded to the surface. A bond here is a distance within about 0.4 Å of the sum of two covalent radii.", "scale": "The calculation gives only differences, so each functional is made to match one measured line of each element, which no shift depends on: Si 2p3/2 at 107.1 eV in SiH4 gas (our estimate from the 107.3 eV that Ozaki et al., 2016 give for Si 2p, which we take for the doublet's centre); O 1s at 539.9 eV in H2O gas (as given by Ozaki et al., 2016); C 1s at 290.84 eV in CH4 gas (as given by Wang and Chong, 2025); Ir 4f7/2 at 60.8 eV from the Fermi level in iridium (as given by the X-Ray Data Booklet).", "known_errors": "Our lab check was on faces of metals, clean and with atoms or small molecules. r²SCAN missed 19 measured shifts of the substrate's own top atoms by 0.07 eV on average, or 20% of their mean size (RPBE by 0.06 eV and PBEsol by 0.06 eV), and by 0.1 at most, and had the right sign in 15 of the 15 of 0.2 eV or more. It missed 34 binding energies by 0.20 eV on average, or 0.05% (RPBE by 0.26 eV and PBEsol by 0.27 eV), and by 0.7 at most. In a change of those from one species or surface to another it missed by 0.29 eV, or 23% of the changes' mean size. That met our own marks. It had no case like this one, with such a species on this sort of substrate, so these values' errors may be larger. On the molecules by which we chose the PAW files, r²SCAN's shifts differed on average from those of all-electron PySCF, whose whole core relaxes, by 0.18 eV for Si (7%; 6 molecules; 0.11 eV in the final-state part alone), 0.03 eV for O (2%; 8 molecules; 0.05 eV in the final-state part alone) and 0.05 eV for C (1%; 10 molecules; 0.03 eV in the final-state part alone). No all-electron calculation has tested the frozen core of Ir. In tests on Al, Cu or Ru, a line moved by 0.02 eV on average and 0.07 at most with the holes twice as far apart, at the same coverage (6 holes, in PBEsol); by 0.01 eV on average and 0.02 at most with a finer k-mesh (6 holes, in PBEsol); by 0.04 eV on average and 0.14 at most with a cutoff of 600 eV and exact projectors (6 holes, in r²SCAN). At the top of a tall species the holes' distance moved one by 0.11 eV. No thicker slab of a metal was tested. No shift of a surface species from a free molecule was checked against measurements, and such a one also has the error of the face's vacuum level. The lines are for this coverage, and include the field of the species in the other cells. In three PBEsol tests outside metals, a quarter of the coverage moved a line by 0.14 to 0.37 eV, or 14 to 27% of the species' change to the vacuum level. A line also depends on its structure: bonds 0.02 Å shorter moved one molecule's Hf 4f by 0.22 eV.", "substrate": {"about": "Its own lines are of a hole in a supercell of 64 atoms of the bulk crystal, at the slab's calculated lattice. The scales' crystals have lattices of their own, so even a pure metal's line can differ a little from the one that sets its scale.", "binding_energy_eV": {"Ir 4f7/2": {"r²SCAN": 60.81, "RPBE": 60.81, "PBEsol": 60.81}}, "clean_face's_work_function_eV": {"r²SCAN": 5.56, "RPBE": 5.35, "PBEsol": 5.64}, "work_function_with_the_species_in_r²SCAN_eV": 4.2}, "lines": [{"line": "Si 2p3/2", "atom": "Si1", "which_is": "Si in Si(OEt)4, bonded to 4 O", "atoms_like_it_with_itself": 1, "bond_lengths_ang": {"O": [1.61, 1.62, 1.65, 1.65]}, "height_over_the_clean_face's_outermost_heavy_atom_ang": 3.4, "binding_energy_eV": {"r²SCAN": 102.54, "RPBE": 102.43, "PBEsol": 102.29}, "shifts": [{"from": "free Si(OEt)4's Si bonded to 4 O", "eV": {"r²SCAN": 0.6, "RPBE": 0.47, "PBEsol": 0.57}, "initial-state_part_in_r²SCAN_eV": 2.28, "final-state_part_in_r²SCAN_eV": -1.68}], "in_r²SCAN": {"bader_charge_without_and_with_the_hole_e": [3.19, 3.38], "species'_gain_of_bader_electrons_with_the_hole": 0.39, "correction_for_the_hole's_images_already_included_eV": -0.11}}, {"line": "O 1s", "atom": "O2", "which_is": "O in Si(OEt)4, bonded to C and Si, and to Ir of the surface", "atoms_like_it_with_itself": 2, "bond_lengths_ang": {"C": [1.46], "Si": [1.65], "surface Ir": [2.4]}, "height_over_the_clean_face's_outermost_heavy_atom_ang": 2.4, "binding_energy_eV": {"r²SCAN": 532.25, "RPBE": 532.2, "PBEsol": 532.27}, "shifts": [{"from": "free Si(OEt)4's O bonded to C and Si", "eV": {"r²SCAN": 0.25, "RPBE": 0.12, "PBEsol": 0.25}, "initial-state_part_in_r²SCAN_eV": 2.66, "final-state_part_in_r²SCAN_eV": -2.41}], "in_r²SCAN": {"bader_charge_without_and_with_the_hole_e": [-1.34, -0.81], "species'_gain_of_bader_electrons_with_the_hole": 0.37, "correction_for_the_hole's_images_already_included_eV": -0.05}}, {"line": "C 1s", "atom": "C3", "which_is": "C in Si(OEt)4, bonded to 2 H, O and C", "atoms_like_it_with_itself": 4, "bond_lengths_ang": {"H": [1.09, 1.1], "O": [1.46], "C": [1.51]}, "height_over_the_clean_face's_outermost_heavy_atom_ang": 3.1, "binding_energy_eV": {"r²SCAN": 286.11, "RPBE": 286.06, "PBEsol": 285.99}, "shifts": [{"from": "free Si(OEt)4's C bonded to 2 H, O and C", "eV": {"r²SCAN": -0.32, "RPBE": -0.47, "PBEsol": -0.35}, "initial-state_part_in_r²SCAN_eV": 1.83, "final-state_part_in_r²SCAN_eV": -2.15}], "in_r²SCAN": {"bader_charge_without_and_with_the_hole_e": [0.44, -0.6], "species'_gain_of_bader_electrons_with_the_hole": 0.4, "range_of_the_like_atoms'_initial-state_shifts_from_this_one_eV": [-0.27, 0.01], "correction_for_the_hole's_images_already_included_eV": -0.06}}, {"line": "O 1s", "atom": "O4", "which_is": "O in Si(OEt)4, bonded to C and Si", "atoms_like_it_with_itself": 2, "bond_lengths_ang": {"C": [1.43], "Si": [1.62]}, "height_over_the_clean_face's_outermost_heavy_atom_ang": 4.2, "binding_energy_eV": {"r²SCAN": 532.18, "RPBE": 532.15, "PBEsol": 532.19}, "shifts": [{"from": "free Si(OEt)4's O bonded to C and Si", "eV": {"r²SCAN": 0.18, "RPBE": 0.07, "PBEsol": 0.16}, "initial-state_part_in_r²SCAN_eV": 1.76, "final-state_part_in_r²SCAN_eV": -1.58}], "in_r²SCAN": {"bader_charge_without_and_with_the_hole_e": [-1.39, -0.79], "species'_gain_of_bader_electrons_with_the_hole": 0.36, "range_of_the_like_atoms'_initial-state_shifts_from_this_one_eV": [0.0, 0.13], "correction_for_the_hole's_images_already_included_eV": -0.15}}, {"line": "C 1s", "atom": "C5", "which_is": "C in Si(OEt)4, bonded to 3 H and C", "atoms_like_it_with_itself": 4, "bond_lengths_ang": {"H": [1.09, 1.09, 1.09], "C": [1.51]}, "height_over_the_clean_face's_outermost_heavy_atom_ang": 3.5, "binding_energy_eV": {"r²SCAN": 284.54, "RPBE": 284.58, "PBEsol": 284.45}, "shifts": [{"from": "free Si(OEt)4's C bonded to 3 H and C", "eV": {"r²SCAN": -0.33, "RPBE": -0.44, "PBEsol": -0.35}, "initial-state_part_in_r²SCAN_eV": 1.5, "final-state_part_in_r²SCAN_eV": -1.83}], "in_r²SCAN": {"bader_charge_without_and_with_the_hole_e": [-0.06, -1.14], "species'_gain_of_bader_electrons_with_the_hole": 0.32, "range_of_the_like_atoms'_initial-state_shifts_from_this_one_eV": [-0.12, 0.1], "correction_for_the_hole's_images_already_included_eV": -0.13}}, {"line": "Ir 4f7/2", "atom": "Ir6", "which_is": "surface Ir bonded to 9 Ir, and to O of the species", "atoms_like_it_with_itself": 2, "bond_lengths_ang": {"Ir": "2.69 to 2.74", "species O": [2.42]}, "height_over_the_clean_face's_outermost_heavy_atom_ang": 0.0, "binding_energy_eV": {"r²SCAN": 60.48, "RPBE": 60.46, "PBEsol": 60.49}, "shifts": [{"from": "the substrate's own line", "eV": {"r²SCAN": -0.33, "RPBE": -0.34, "PBEsol": -0.32}, "initial-state_part_in_r²SCAN_eV": -0.31, "final-state_part_in_r²SCAN_eV": -0.02}], "in_r²SCAN": {"bader_charge_without_and_with_the_hole_e": [0.07, -0.09], "correction_for_the_hole's_images_already_included_eV": 0.0}}], "agreement_of_the_functionals": {"shifts_whose_sign_they_agree_on": 5, "shifts_whose_sign_they_disagree_on": 0, "other_shifts_within_0.1_eV_of_zero_in_one_or_more": 1, "their_mean_span": "0.11 eV, or 33% of the shifts' mean size"}, "clean_face's_top_atoms'_binding_energies_in_r²SCAN_eV": ["Ir bonded to 9 Ir, 0.0 Å deep: 60.34", "Ir bonded to 12 Ir, 2.2 Å deep: 60.96"], "structure": {"about": "In Å, with z along the outward normal. The atoms with lines are numbered, and the rest of the species and the slab's nearest atoms follow.", "cell_ang": [[10.844, 0.0, 0.0], [-5.422, 9.391, 0.0], [0.0, 0.0, 22.0]], "atoms": ["Si1 0.00 0.00 0.00", "O2 -0.90 0.98 -0.99", "C3 -1.62 2.06 -0.31", "O4 1.17 0.85 0.72", "C5 -2.40 -2.09 0.05", "Ir6 0.55 -1.28 -3.39", "C -1.88 -1.56 1.37", "O -0.84 -0.58 1.24", "H -1.63 -2.63 -0.51", "H -2.78 -1.29 -0.59", "H -3.23 -2.78 0.23", "H -1.47 -2.37 1.98", "H -2.68 -1.09 1.94", "C 2.68 -1.97 0.08", "C 1.27 -2.31 -0.31", "O 0.59 -1.20 -0.97", "H 3.19 -2.87 0.42", "H 3.23 -1.59 -0.79", "H 2.72 -1.22 0.88", "H 1.24 -3.13 -1.03", "H 0.67 -2.61 0.56", "C -3.03 1.66 0.02", "H -3.56 1.32 -0.87", "H -3.07 0.88 0.78", "H -3.57 2.54 0.40", "H -1.59 2.90 -1.01", "H -1.05 2.34 0.58", "C 2.05 3.03 0.13", "C 2.21 1.54 0.02", "H 2.01 3.34 1.18", "H 2.89 3.53 -0.36", "H 1.13 3.37 -0.37", "H 2.22 1.24 -1.05", "H 3.16 1.21 0.44", "Ir -0.81 1.08 -3.38", "Ir 1.92 1.09 -3.44", "Ir 1.90 -3.63 -3.44", "Ir 3.25 -5.96 -3.44", "Ir 7.30 1.07 -3.44", "Ir 3.27 -1.27 -3.44", "Ir 0.54 -2.83 -5.59", "Ir -0.81 -0.49 -5.58", "Ir 1.89 -0.49 -5.59", "Ir -0.82 -3.63 -3.44", "Ir -2.19 -1.29 -3.44", "Ir -2.17 -5.96 -3.44", "Ir -4.88 -5.96 -3.44", "Ir 4.61 1.08 -3.44", "Ir -4.88 -1.27 -3.43", "Ir 0.54 -5.97 -3.43"]}, "run_times": ["the ground state of a slab in VASP, in PBEsol and then RPBE and then r²SCAN (97 atoms): 3,045 s on 16 vCPUs (AMD EPYC).", "a core hole of a slab in VASP, in PBEsol and then RPBE and then r²SCAN, 6 runs (97 atoms): 1,559 to 3,015 s each on 16 vCPUs (AMD EPYC, Intel Xeon)."]}